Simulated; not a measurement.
{"formula": "Co2FeAl", "space_group": "Fm-3m", "property": "orbital make-up of the electronic states", "method": {"name": "r²SCAN, with Löwdin's projections of the states", "program": "our DFT code", "known_error": "In our tests on 61 crystals, our DFT code and VASP agreed within 0.05 eV on a centre and 1 point on a share nine times in ten, but another choice of orbitals often changes a share by 10 to 60% of itself, and typically moves a centre by 0.1 eV, or by 0.3 for an early metal's d and 0.7 for a metal's p."}, "notes": ["Our DFT code projects the states on free atoms' orbitals, made orthogonal by Löwdin's method, and our own script averages over energy, so counts and shares are approximate.", "A shell's centre is the mean energy of the middle 80% of its filled states, over all its element's atoms, and its marks are the means around their 10% and 90% points. Its count includes its share of the bonds, so a formally empty shell has one too.", "Energies are from the Fermi level, and states are counted down to −12 eV, or −17 for Al 3p. A shell may have gaps between its marks, so its centre is a mean and needn't be a level. Weight in a distant band can pull a mark far out, and the centre too.", "Densities of states are of both spins, and are converged to about 5%, except beside narrow peaks and in dips. Those at the Fermi level are averaged over about 0.1 eV, so beside a steep edge they take in its tail.", "The rest of the states lies in shells that aren't named, such as most elements' outer s, or in no orbital, as between the atoms. Most metals' empty p shells aren't projected on, so their neighbours' counts and shares take in part of that weight.", "The remaining notes are on the crystal's structure and ground state.", "r²SCAN can give a metal moments that are too large, or that the real one lacks, and can choose the wrong order."], "structure": {"cell": {"a": 5.659}, "sites": [["Co", "8c", 0.25, 0.25, 0.25], ["Fe", "4a", 0, 0, 0], ["Al", "4b", 0.5, 0.5, 0.5]], "relaxed_in": "r²SCAN", "starting_structure": "a calculated one from the Materials Project"}, "values": {"filled_shells": {"Co 3d": {"electrons_per_atom": 7.9, "centre_eV": -2.04, "lower_mark_eV": -4.1, "upper_mark_eV": -0.7}, "Fe 3d": {"electrons_per_atom": 6.6, "centre_eV": -3.16, "lower_mark_eV": -5.0, "upper_mark_eV": -1.5}, "Al 3p": {"electrons_per_atom": 2.7, "centre_eV": -3.8, "lower_mark_eV": -6.7, "upper_mark_eV": -1.2}}, "states_at_the_fermi_level_per_eV_per_atom": 0.23, "mean_states_per_eV_per_atom_in_ranges_from_the_fermi_level": {"−1.5 to 0 eV": 1.11, "−0.3 to 0 eV": 0.47, "0 to 0.3 eV": 0.18, "0 to 1.5 eV": 0.55}, "shares_at_the_fermi_level_percent": {"Co 3d": 50, "Al 3p": 22, "Fe 3d": 10, "the rest": 18}, "states_at_the_fermi_level_per_eV_per_atom_of_its_element": {"Co 3d": 0.23, "Fe 3d": 0.092, "Al 3p": 0.2}}, "ground_state": {"method": "r²SCAN", "program": "our DFT code", "energy_above_hull_meV_per_atom": 0, "magnetic_order": "ferromagnetic"}, "notes_on_the_results": {"notes": ["Within 1.5 eV of the Fermi level the density of states, per eV and atom and averaged over about 0.1 eV, is highest (2.05) at the lower end of that range. Within 1.5 eV of the Fermi level it is lowest (0.16) at +0.65 eV."]}, "run_times": {"this_property": ["Our DFT code, r²SCAN single point with density of states (4 atoms, 11×11×11 k-mesh, 20×20×20 k-mesh for the density of states, spin-polarised): 26 s on 4 vCPUs (AMD EPYC)."]}}